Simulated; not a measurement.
{"formula": "La3FeC3", "space_group": "Cmcm", "property": "electric field gradients and quadrupole couplings", "method": {"name": "r²SCAN", "program": "dft", "known_error": "In our tests on 74 crystals, none a known magnet or with a U, 83 quadrupole couplings lay typically 10% from the measured ones, but small ones can be far off, and in four salts with nearly degenerate d orbitals Fe's Mössbauer splittings were mostly 1.6 to 3 times too large."}, "notes": ["The gradients are for atoms at rest. Vzz is the tensor's principal value of largest size. A coupling is the size of eQVzz/h, for the isotope's tabulated quadrupole moment Q (Stone, IAEA, INDC(NDS)-0833, 2021). A site's number counts its element's sites in the structure's order.", "The gradients are those of the magnetic state, whose order, uneven filling of the orbitals or slight distortion can give a site a gradient or an asymmetry that the structure's symmetry forbids. Where it makes a site's atoms differ, the largest is given. An NQR line leaves out the hyperfine field of that order, which would split it.", "The remaining notes are on the crystal's structure and ground state.", "r²SCAN puts the magnetic metals Cr, Fe and Co too low in energy beside many of their compounds, so one that has been made can seem unstable, most of all where that element is among its competing phases.", "r²SCAN can give a metal moments that are too large, or that the real one lacks, and can choose the wrong order."], "caution": "Some of these results are doubtful; see the notes after them.", "values": {"sites": {"La1": {"Vzz_1e21_V_per_m2": 24.2, "asymmetry": 0.39, "Vzz_axis": "along b (towards a neighbouring C)", "isotope": "139La", "quadrupole_coupling_size_MHz": 121, "highest_NQR_line_MHz": 25.4}, "La2": {"Vzz_1e21_V_per_m2": 21.7, "asymmetry": 0.43, "Vzz_axis": "at 21° to its shortest bond (to C)", "isotope": "139La", "quadrupole_coupling_size_MHz": 108, "highest_NQR_line_MHz": 22.7}, "Fe": {"Vzz_1e21_V_per_m2": -5.88, "asymmetry": 0.2}, "C1": {"Vzz_1e21_V_per_m2": -0.69, "asymmetry": 0.95}, "C2": {"Vzz_1e21_V_per_m2": -1.73, "asymmetry": 0.02}}}, "structure": {"cell": {"a": 8.769, "b": 10.728, "c": 5.537}, "sites": [["La", "4c", 0, 0.1113, 0.25], ["La", "8g", 0.205, 0.3783, 0.25], ["Fe", "4c", 0, 0.7041, 0.25], ["C", "4c", 0, 0.8741, 0.25], ["C", "8g", 0.1892, 0.637, 0.25]], "relaxed_in": "r²SCAN", "starting_structure": "a guess, made by putting other elements into a known structure and scaling its cell"}, "ground_state": {"method": "r²SCAN", "program": "dft", "energy_above_hull_meV_per_atom": 109, "magnetic_order": "antiferromagnetic"}, "notes_on_the_results": {"notes": ["At Fe, C1 and C2, a coarser mesh of k-points may change the gradient by up to a quarter, or by 0.04 × 10²¹ V/m² where it is small.", "Where the asymmetry is near 1, Vzz's sign and axis say little."]}, "run_times": {"this_property": ["r²SCAN single point with electric field gradients, 2 runs (28 atoms, spin-polarised): 67 s (96 k-points) and 1.7 min (210 k-points) on 16 vCPUs (AMD EPYC)."]}}